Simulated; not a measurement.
{"formula": "Y2Ru2In", "space_group": "P4/mbm", "property": "orbital make-up of the electronic states", "method": {"name": "r²SCAN, with Löwdin's projections of the states", "program": "our DFT code", "known_error": "In our tests on 61 crystals, our DFT code and VASP agreed within 0.05 eV on a centre and 1 point on a share nine times in ten, but another choice of orbitals often changes a share by 10 to 60% of itself, and typically moves a centre by 0.1 eV, or by 0.3 for an early metal's d and 0.7 for a metal's p."}, "notes": ["Our DFT code projects the states on free atoms' orbitals, made orthogonal by Löwdin's method, and our own script averages over energy, so counts and shares are approximate.", "A shell's centre is the mean energy of the middle 80% of its filled states, over all its element's atoms, and its marks are the means around their 10% and 90% points. Its count includes its share of the bonds, so a formally empty shell has one too.", "Energies are from the Fermi level, and states are counted down to −12 eV, or −17 for Y 4d, In 5s and In 5p. A shell may have gaps between its marks, so its centre is a mean and needn't be a level. Weight in a distant band can pull a mark far out, and the centre too.", "Densities of states are of both spins, and are converged to about 5%, except beside narrow peaks and in dips. Those at the Fermi level are averaged over about 0.1 eV, so beside a steep edge they take in its tail.", "The rest of the states lies in shells that aren't named, such as most elements' outer s, or in no orbital, as between the atoms. Most metals' empty p shells aren't projected on, so their neighbours' counts and shares take in part of that weight.", "The d shell of Y is wide enough to take in part of the neighbours' states, so its weight in the filled states and at the Fermi level can be too high.", "These states are calculated without spin–orbit coupling, which would split In 5p."], "values": {"filled_shells": {"Y 4d": {"electrons_per_atom": 1.9, "centre_eV": -2.24, "lower_mark_eV": -4.5, "upper_mark_eV": -0.6}, "Ru 4d": {"electrons_per_atom": 7.5, "centre_eV": -2.01, "lower_mark_eV": -3.3, "upper_mark_eV": -0.5}, "In 5s": {"electrons_per_atom": 1.1, "centre_eV": -6.28, "lower_mark_eV": -7.0, "upper_mark_eV": -3.8}, "In 5p": {"electrons_per_atom": 2.2, "centre_eV": -2.51, "lower_mark_eV": -4.0, "upper_mark_eV": -0.9}}, "states_at_the_fermi_level_per_eV_per_atom": 0.57, "mean_states_per_eV_per_atom_in_ranges_from_the_fermi_level": {"−1.5 to 0 eV": 0.9, "−0.3 to 0 eV": 0.9, "0 to 0.3 eV": 0.46, "0 to 1.5 eV": 0.77}, "shares_at_the_fermi_level_percent": {"Ru 4d": 56, "Y 4d": 25, "In 5p": 10, "In 5s": 1, "the rest": 8}, "states_at_the_fermi_level_per_eV_per_atom_of_its_element": {"Y 4d": 0.36, "Ru 4d": 0.8, "In 5s": 0.023, "In 5p": 0.29}}, "structure": {"cell": {"a": 7.061, "c": 4.257}, "sites": [["Y", "4g", 0.1783, 0.6783, 0], ["Ru", "4h", 0.3766, 0.8766, 0.5], ["In", "2b", 0, 0, 0.5]], "relaxed_in": "r²SCAN", "starting_structure": "a calculated one from the Alexandria database"}, "ground_state": {"method": "r²SCAN", "program": "our DFT code", "energy_above_hull_meV_per_atom": 58, "magnetic_order": "none"}, "notes_on_the_results": {"notes": ["Within 1.5 eV of the Fermi level the density of states, per eV and atom and averaged over about 0.1 eV, is highest (1.51) at −0.75 eV. It stays above half of that from −0.93 to −0.58 eV. Within 1.5 eV of the Fermi level it is lowest (0.31) at −1.10 eV."]}, "run_times": {"this_property": ["Our DFT code, r²SCAN single point with density of states (10 atoms, 200 k-points, 1,600-point k-mesh for the density of states): 30 s on 16 vCPUs (Intel Xeon)."]}}